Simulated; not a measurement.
{"material": "A free film of monoclinic (P2₁/c) ZrO2 with (011) faces, 8 layers of cations thick, at its crystal's own lattice, with 1 × (O replaced by NH) on each face of the cell", "series": ["A free film of monoclinic (P2₁/c) ZrO2 with (011) faces, 8 layers of cations thick, at its crystal's own lattice, with both faces ended alike. What changes is the ending.", "A free film of a compound in the phase monoclinic (P2₁/c) with (011) faces, 8 layers of cations thick, at its crystal's own lattice, with 1 × (O replaced by NH) on each face of the cell. What changes is the compound.", "A free film of monoclinic (P2₁/c) ZrO2 with (011) faces, 8 layers of cations thick, at its crystal's own lattice, with n × (O replaced by NH) on each face of the cell. What changes is the number n.", "A free film of ZrO2 with faces that come from the fluorite cube's {110}, 8 layers of cations thick, at its crystal's own lattice, with 1 × (O replaced by NH) on each face of the cell. What changes is the phase and its face."], "method": "Plane-wave PAW DFT in VASP 6.6.1, with static nuclei and a 600 eV cutoff, on a neutral periodic film of Zr16O30N2H2 with 14 Å of vacuum and a dipole correction. It was cut from the crystal's r²SCAN+rVV10 structure (indexed on a cell of 5.130, 5.234 and 5.291 Å at 90.0°, 99.1° and 90.0°), with a face of 5.130 × 7.442 Å at 83.5°. Energies are on a 3×1 k-mesh that is shifted off Γ. Levels are on a 2×2 one with Γ, which can miss a band's edge, and so are HSE06's energies, as differences from r²SCAN+rVV10's. One-shot HSE06 is HSE06's energy and levels on r²SCAN+rVV10's orbitals, without self-consistency. There is no vibrational energy, substrate or electrode. The learned potential PET-MAD, with an electrostatic term of ours, relaxed 429 arrangements of a face on 1 cut of the crystal, with the inside held, and then 42 whole films. With its steps, r²SCAN+rVV10 relaxed 2 structures, and this is the lowest that keeps the phase. The others ended +0.10 eV from it. No larger cell was searched, and no other phase unless the film fell into it. Every atom was free, with no symmetry. The other functionals' values are single points on that structure and on its crystal's. By our own marks, a film keeps its phase if at most a twentieth of its middle layers' bonds break, as few are new, and as vectors they lie within 0.42 Å of the crystal's on average. A bond that moves by over 1.2 Å counts as broken.", "known_errors": ["We have no measured energy for this sort of ending.", "The crystals' ionisation energies in HSE06, one-shot or self-consistent, against 9 from photoemission on oxides and GaN: 7% off on average (our mark is 10%), and 3 are too large in size; the changes between them are 71% off (mark 50%), and 24 of 27 go the right way. This missed our marks.", "A search with twice the effort, from another seed, found a lower form, by over 0.02 J/m², in 3 of 34 films with an ending or moved ions that keep their phase. The largest gain was 0.09 J/m², or 8% of their mean surface energy.", "The records give the forms so found, but a film with no such start may have missed as much.", "With hydrogen on the faces, the levels depend on which of several nearly tied arrangements is lowest. In 33 of our first 94 watered films with several forms, those within 0.1 eV of each other differed by over 0.5 eV in the vacuum's step, and by up to 1.9 eV, or 30% of an ionisation energy.", "In PBEsol, Quantum ESPRESSO's energies for each area differ from VASP's by 1.1% on average, in 82 of our bare films.", "On average over the 319 of our bare ZrO2 films that had both, one-shot HSE06 differs from self-consistent HSE06 by 0.2% in the energy for each area, +0.05 eV (+0.6%) in the ionisation energy and +0.12 eV (+2.4%) in the gap."], "thickness_at_the_crystal's_density_nm": 1.48, "r²SCAN+rVV10_phase": "Of the 78 bonds that its middle has as cut, it has broken 0, and it has made 0 new. As vectors they lie 0.07 Å from the crystal's. The coordination there is 6.8. So it keeps its phase.", "energies": {"about": "The film's energy over that of its crystal and the gases, for the area of its two faces, so it's their mean. The cell takes up 2 NH3 and gives off 2 H2O, as free molecules at 0 K.", "surface_energy_J_per_m2": {"r²SCAN+rVV10": 2.243, "r²SCAN": 2.045, "PBEsol": 1.916, "LDA": 2.126, "one-shot HSE06": 1.914, "HSE06": 1.916, "spread_as_percent_of_the_main_value": 15}, "the_compound's_usual_phase": "monoclinic (P2₁/c)", "the_film's_energy_over_that_phase's_crystal_and_the_gases_meV_per_cation": {"r²SCAN+rVV10": 663.9, "r²SCAN": 605.3, "PBEsol": 567.1, "LDA": 629.2, "one-shot HSE06": 566.6, "HSE06": 567.0}, "coverage": "2.64 × (O replaced by NH) per nm²", "energy_of_the_change_from_the_bare_film_eV": {"for": "each (O replaced by NH)", "r²SCAN+rVV10": 1.046, "r²SCAN": 1.08, "PBEsol": 1.009, "LDA": 1.034, "one-shot HSE06": 1.014, "HSE06": 1.018, "methods_agree_on_the_sign": "yes"}}, "r²SCAN+rVV10_stress": {"about": "The film's stress beyond its crystal's, as the mean of its two faces. It's positive where a face would shrink, and x is along the cell's first axis.", "surface_stress_N_per_m": {"xx": -0.77, "yy": 2.45, "xy": 0.77}}, "levels_eV": {"the_top's_vacuum_over_the_bottom's": {"r²SCAN+rVV10": 0.0, "r²SCAN": 0.0, "PBEsol": 0.0, "LDA": 0.0, "HSE06": 0.0}, "about_the_edges": "Against the vacuum beside each face. The film's own edges are its last filled and first empty levels, wherever in the film they lie. The crystal's edges are those of the bulk, placed by the mean potential at the middle layers' cations, so they leave out surface states and confinement.", "the_film's_own_edges": {"r²SCAN+rVV10": {"top": {"ionisation_energy": 6.04, "electron_affinity": 2.12}, "bottom": {"ionisation_energy": 6.04, "electron_affinity": 2.11}, "gap": 3.93}, "one-shot HSE06": {"top": {"ionisation_energy": 6.7, "electron_affinity": 1.69}, "bottom": {"ionisation_energy": 6.7, "electron_affinity": 1.68}, "gap": 5.02}, "HSE06": {"top": {"ionisation_energy": 6.65, "electron_affinity": 1.7}, "bottom": {"ionisation_energy": 6.65, "electron_affinity": 1.7}, "gap": 4.95}}, "the_crystal's_edges": {"r²SCAN+rVV10": {"top": {"ionisation_energy": 6.33, "electron_affinity": 2.19}, "bottom": {"ionisation_energy": 6.33, "electron_affinity": 2.18}, "gap": 4.15}, "one-shot HSE06": {"top": {"ionisation_energy": 7.06, "electron_affinity": 1.75}, "bottom": {"ionisation_energy": 7.06, "electron_affinity": 1.75}, "gap": 5.31}, "HSE06": {"top": {"ionisation_energy": 6.98, "electron_affinity": 1.76}, "bottom": {"ionisation_energy": 6.98, "electron_affinity": 1.76}, "gap": 5.22}}, "change_in_the_crystal's_ionisation_energy_from_the_bare_film_as_the_faces'_mean": {"r²SCAN+rVV10": 0.04, "one-shot HSE06": 0.04, "HSE06": 0.04, "methods_agree_on_the_sign": "too close to tell"}}, "r²SCAN+rVV10_structure": {"about": "Coordinations are Hoppe's effective ones, with their weighted bond lengths. An anion's charge is Bader's, with its hydrogens'. A face's anions are those down to 1.2 Å under its outer layer of cations.", "space_group_within_0.05_A": "P-1", "its_cut_leaves_two_like_faces": true, "the_crystal": {"coordination": 6.7, "bond_A": 2.143, "bader_charge_e": 2.67, "anions": ["4 O on 3 cations at 2.10 Å, -1.31 e", "4 O on 4 cations at 2.21 Å, -1.36 e"]}, "layers_of_cations_from_the_top": {"coordination": [5.3, 6.2, 6.8, 6.8, 6.8, 6.8, 6.2, 5.3], "bond_A": [2.093, 2.137, 2.144, 2.147, 2.147, 2.144, 2.137, 2.093], "bader_charge_e": [2.57, 2.64, 2.67, 2.67, 2.67, 2.67, 2.64, 2.57]}, "spacings_between_them_A": [1.324, 2.244, 1.51, 2.173, 1.51, 2.244, 1.324], "their_changes_from_the_crystal's_percent": [-14.7, 4.6, -2.7, 1.3, -2.7, 4.6, -14.7], "each_face's_anions_and_any_foreign_ones_inside": {"top": ["1 NH on 3 cations at 2.33 Å, -1.23 e", "1 O on 2 cations at 1.98 Å, -1.22 e", "3 O on 3 cations at 2.12 Å, -1.33 e"], "bottom": ["1 NH on 3 cations at 2.33 Å, -1.23 e", "1 O on 2 cations at 1.98 Å, -1.22 e", "3 O on 3 cations at 2.12 Å, -1.33 e"]}, "cell_A": [[5.13, 0.0, 0.0], [0.84, 7.395, 0.0], [0.0, 0.0, 29.1]], "fractional_positions": {"H": "0.9677 0.1340 0.7589; 0.9662 0.3791 0.2412", "N": "0.8179 0.1410 0.7356; 0.1162 0.3720 0.2643", "O": "0.2546 0.4988 0.7302; 0.7532 0.6579 0.7211; 0.2418 0.8690 0.6989; 0.4277 0.1743 0.6828; 0.9193 0.3741 0.6598; 0.8179 0.8917 0.6540; 0.4479 0.5274 0.6486; 0.3215 0.9952 0.6043; 0.9551 0.6309 0.5991; 0.8554 0.1485 0.5939; 0.3493 0.3471 0.5658; 0.5068 0.6670 0.5601; 0.9990 0.8691 0.5324; 0.8972 0.3862 0.5282; 0.5299 0.0153 0.5226; 0.4045 0.4978 0.4773; 0.0372 0.1268 0.4717; 0.9354 0.6438 0.4676; 0.4276 0.8459 0.4398; 0.5851 0.1659 0.4341; 0.0790 0.3645 0.4060; 0.9793 0.8822 0.4009; 0.6129 0.5178 0.3956; 0.4865 0.9858 0.3513; 0.1165 0.6213 0.3460; 0.0151 0.1389 0.3401; 0.5068 0.3387 0.3171; 0.6924 0.6441 0.3010; 0.1811 0.8551 0.2788; 0.6798 0.0142 0.2697", "Zr": "0.6126 0.9259 0.7124; 0.6030 0.3997 0.7112; 0.0898 0.6308 0.6745; 0.0883 0.1035 0.6581; 0.6855 0.4263 0.5951; 0.6896 0.8811 0.5833; 0.1647 0.1326 0.5420; 0.1680 0.5913 0.5326; 0.7664 0.9216 0.4674; 0.7697 0.3804 0.4579; 0.2448 0.6319 0.4167; 0.2489 0.0868 0.4048; 0.8461 0.4096 0.3418; 0.8446 0.8823 0.3254; 0.3313 0.1132 0.2887; 0.3217 0.5871 0.2876"}}, "run_times": ["a crystal's r²SCAN+rVV10 relaxation in VASP, with steps from PET-MAD (12 atoms): 274 s on 16 vCPUs (AMD EPYC).", "a search of the faces with the learned potential PET-MAD, 5 runs (48 to 50 atoms): 86 to 194 s each on 16 vCPUs (AMD EPYC, Intel Xeon).", "a film's r²SCAN+rVV10 relaxation in VASP, with steps from PET-MAD, 3 runs (48 to 50 atoms): 476 to 653 s each on 16 vCPUs (AMD EPYC, Intel Xeon).", "relaxations with the learned potential PET-MAD, 3 runs (48 to 50 atoms): 33 to 54 s each on 8 vCPUs (AMD EPYC, Intel Xeon).", "a film's single points in VASP, in r²SCAN+rVV10, r²SCAN, PBEsol and the LDA, with Bader's charges by critic2, 2 runs (48 to 50 atoms): 817 to 1,017 s each on 16 vCPUs (AMD EPYC).", "a film's one-shot HSE06 single point in VASP, after one in r²SCAN+rVV10, 2 runs (48 to 50 atoms): 877 to 1,064 s each on 16 vCPUs (AMD EPYC, Intel Xeon).", "a film's HSE06 single point in VASP, after one in r²SCAN+rVV10, 2 runs (48 to 50 atoms): 4,345 to 5,519 s each on 32 vCPUs (AMD EPYC).", "a crystal's single points in VASP, in r²SCAN+rVV10, r²SCAN, PBEsol and the LDA, with Bader's charges by critic2 (12 atoms): 224 s on 8 vCPUs (AMD EPYC).", "a crystal's one-shot HSE06 single point in VASP, after one in r²SCAN+rVV10, 2 runs (12 atoms): 176 to 197 s each on 8 vCPUs (AMD EPYC).", "a crystal's HSE06 single point in VASP, after one in r²SCAN+rVV10, 2 runs (12 atoms): 1,148 to 1,175 s each on 32 vCPUs (AMD EPYC).", "a crystal's single points in VASP, in r²SCAN+rVV10, r²SCAN, PBEsol and the LDA, with Bader's charges by critic2 (12 atoms): 179 s on 16 vCPUs (AMD EPYC).", "a molecule's r²SCAN+rVV10 relaxation in VASP, and its single points in the other functionals, 2 runs (3 to 4 atoms): 344 to 457 s each on 16 vCPUs (AMD EPYC, Intel Xeon)."]}